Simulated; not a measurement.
{"formula": "La3Mg7Ge4", "space_group": "C2/m", "property": "relaxed structure and formation energy", "method": {"name": "r²SCAN", "program": "dft", "known_error": "On alloys and other crystals with few anions or none in our tests, it missed measured formation enthalpies by 0.05 eV per atom and volumes by 1.5% on average. Its competing phases and elements may have used any of our builds. Put on one zero, their energies agreed within 0.13 meV per atom in nine of ten, but about one magnetic run in fifty ended in another state."}, "notes": ["A learned potential took the relaxation's first steps, and DFT finished it. No distortion of lower symmetry was looked for, except any that an order of spins or orbitals brings, so the crystal may be unstable against one.", "The hull is built from a list of measured and predicted phases of these elements, in the same method. Most of those were relaxed by a learned potential and then loosely by DFT, which in a few left the potential's cell as it was.", "The states at the Fermi level are averaged over about 0.1 eV.", "A label such as La1 counts that element's sites, in the structure's order.", "The formation energy is relative to double hcp La, hcp Mg and diamond Ge.", "Our list of phases has no other structure of this formula, so none was compared."], "structure": {"cell": {"a": 16.925, "b": 4.434, "c": 10.544, "beta": 124.54}, "sites": [["La", "2a", 0, 0, 0], ["La", "4i", 0.3086, 0, 0.2998], ["Mg", "2c", 0, 0, 0.5], ["Mg", "4i", 0.1622, 0, 0.4308], ["Mg", "4i", 0.3185, 0, 0.9797], ["Mg", "4i", 0.4905, 0, 0.7007], ["Ge", "4i", 0.119, 0, 0.8412], ["Ge", "4i", 0.3439, 0, 0.7381]], "relaxed_in": "r²SCAN", "before_relaxation": {"source": "a calculated one from the Alexandria database", "space_group": "C2/m", "cell": {"a": 16.936, "b": 4.448, "c": 10.586, "beta": 124.59}, "sites": [["La", "2a", 0, 0, 0], ["La", "4i", 0.3078, 0, 0.2975], ["Mg", "2c", 0, 0, 0.5], ["Mg", "4i", 0.1625, 0, 0.4316], ["Mg", "4i", 0.3199, 0, 0.9806], ["Mg", "4i", 0.4897, 0, 0.6987], ["Ge", "4i", 0.1188, 0, 0.839], ["Ge", "4i", 0.3443, 0, 0.7402]]}}, "values": {"formation_energy_eV_per_atom": -0.533, "energy_above_hull_meV_per_atom": 26, "cohesive_energy_eV_per_atom": 3.34, "band_gap_eV": 0.0, "states_at_fermi_level_per_eV_per_atom": 0.3, "unenhanced_sommerfeld_coefficient_mJ_per_K2_per_mol_of_atoms": 0.72, "density_g_per_cm3": 4.47, "volume_Å3_per_atom": 23.28, "magnetic_order": "none", "dimensions_of_bonding": 3, "is_polar": false, "nearest_neighbours_Å": {"Mg–Ge": 2.71, "La–Ge": 3.25}, "neighbours": {"La1": "6 Ge (2 at 3.27 and 4 at 3.35 Å) and 10 Mg (4 at 3.69, 2 at 3.75 and 4 at 3.79 Å)", "La2": "4 Ge (2 at 3.25 and 2 at 3.27 Å) and 10 Mg at 3.32 to 3.55 Å", "Mg1": "2 Ge at 2.96 Å, 6 Mg (4 at 3.13 and 2 at 3.22 Å) and 4 La at 3.48 Å", "Mg2": "3 Ge (2 at 2.81 and 1 at 2.94 Å), 5 Mg (2 at 3.07, 1 at 3.22 and 2 at 3.31 Å) and 4 La (2 at 3.41, 1 at 3.45 and 1 at 3.75 Å)", "Mg3": "4 Ge (2 at 2.71, 1 at 2.81 and 1 at 2.82 Å), 3 Mg (1 at 3.07 and 2 at 3.41 Å) and 5 La (2 at 3.32, 1 at 3.47 and 2 at 3.69 Å)", "Mg4": "3 Ge (1 at 2.72 and 2 at 2.86 Å), 5 Mg (3 at 3.07 and 2 at 3.13 Å) and 4 La (1 at 3.40, 1 at 3.55 and 2 at 3.79 Å)", "Ge1": "6 Mg at 2.71 to 2.96 Å and 3 La at 3.27 Å", "Ge2": "5 Mg (1 at 2.72, 3 at 2.81 and 1 at 2.94 Å) and 4 La (2 at 3.25 and 2 at 3.35 Å)"}, "lowest_mixture_of_other_formulas": [{"formula": "La4Mg7Ge6", "space_group": "C2/m", "share_of_atoms": 0.781, "formation_energy_eV_per_atom": -0.665}, {"formula": "La2Mg17", "space_group": "P6_3/mmc", "share_of_atoms": 0.194, "formation_energy_eV_per_atom": -0.093, "structure_is_from": "the Materials Project"}, {"formula": "La2MgGe2", "space_group": "P4/mbm", "share_of_atoms": 0.025, "formation_energy_eV_per_atom": -0.854, "structure_is_by_analogy": true}], "energy_above_that_mixture_meV_per_atom": 26}, "notes_on_the_results": {"notes": ["The relaxed crystal is itself among the listed phases, one from Alexandria.", "No lower state came from starting with parallel or opposed spins."]}, "run_times": {"relaxation_and_ground_state": ["The learned potential PET-MAD, first guess at the structure, which DFT may not use (14 atoms): 11 s on 4 vCPUs (Intel Xeon).", "r²SCAN single point, 4 runs (14 atoms): from 18 s (120 k-points, light settings) to 35 s (36 k-points, spin-polarised) on 4 vCPUs (AMD EPYC), summing to 92 s.", "r²SCAN single point, 10 runs: from 5 s (14 atoms, 144 k-points, light settings) to 25 s (14 atoms, 120 k-points, spin-polarised, light settings) on 16 vCPUs (AMD EPYC), summing to 2.9 min.", "r²SCAN relaxation (14 atoms, 120 k-points, 5 steps): 20 s on 16 vCPUs (AMD EPYC).", "r²SCAN single point with band energies (14 atoms, 135 k-points, bands at 218 k-points): 20 s on 16 vCPUs (AMD EPYC).", "Together these used 64 vCPU-minutes."]}}